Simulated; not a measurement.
{"material": "amorphous SiO₂/largely crystalline HfO₂ with an oxide layer of 75% Sr and 25% Nb", "family": "dipole layers between amorphous silica and largely crystalline hafnia", "design": {"dopant": "Nb", "codopant": "Sr", "share": 75}, "added_cations_1e14_per_cm2": {"Nb": 1.81, "Sr": 5.44}, "method": "Learned potentials made this structure. NEP89 quenched the two films, and PET-MAD relaxed them, and then, with every mass set to 25 u, melted the middle of the stack at 5000 K, held it at 3200 K for 4.5 ps, cooled it to 1400 K in 9 ps and then to 100 K, and relaxed it. r²SCAN at 500 eV (PAW, Γ point, dipole correction) then relaxed it for up to 12 steps, towards 0.12 eV/Å. Atoms tagged 0 stayed where the potentials put them, and those tagged 2 moved as one body. The undoped stacks' and crystalline oxides' values were calculated beforehand in the DFT code, with the same PAW files. A threshold shift is the vacuum step of a blank, which is the same stack with a layer of HfO₂, less this stack's.", "check_against_measurements": "This method missed its check: for six elements, differences between mean shifts were 0.32 V off, where 0.25 was allowed and predicting no change gives 0.44. That supports a large change's direction, and not its size. The other quantities are unchecked. No measured shift was compared for Nb. Measured with Sr alone, in other stacks: the most negative of five caps of unknown dose (Kirsch et al., Applied Physics Letters, 2008), whose shifts were 0.25 to 0.6 V in size (Sivasubramani et al., VLSI Symposium 2007).", "limits": "There is no silicon channel, gate metal or fixed charge, and the layer was put at the interface by hand. The potentials have no explicit long-range electrostatics. PET-MAD's energies favour large dipoles more than r²SCAN's do, so it probably exaggerates differences between layers. The slab's free faces can set its gap. The melt's height is fixed by an assumed volume for each oxide, which the added thickness mostly repeats.", "note": "This is one small glass. Its step scatters from glass to glass by 0.6 to 1.2 V, depending on the layer, so only the mean of many is a prediction. A state's shares are as the DFT code divides it among the atoms, and another division would give other shares.", "zero_of_the_shifts": "The blank only adds HfO₂ to HfO₂, which should shift nothing, yet its vacuum step lies 0.26 ± 0.05 V from that of the stack with no layer, for an unknown cause. So the zero of these shifts is unsure by about that much, and those from the blank were mostly more negative than the measured ones.", "threshold_shift_of_all_cells_V": {"mean": -0.974, "standard_error": 0.083, "cells": 128, "mean_from_the_stack_with_no_layer": -0.709}, "r2SCAN": {"vacuum_step_hafnia_less_silica_eV": -0.902, "slab_gap_eV": 3.234, "highest_filled_state_shares": {"Si": 0.02, "O": 0.95, "Hf": 0.01, "Sr": 0.01, "Nb": 0.01}, "lowest_empty_state_shares": {"Si": 0.03, "O": 0.32, "Hf": 0.0, "Sr": 0.01, "Nb": 0.64}, "threshold_shift_V": -1.403, "largest_force_left_eV_per_angstrom": 0.09, "dopants": {"Nb": {"effective_coordination_number": 4.6, "oxygen_bond_angstrom": 1.91, "share_of_its_oxygens_on_Si": 0.6, "share_of_its_oxygens_on_Hf": 0.2}, "Sr": {"effective_coordination_number": 5.96, "oxygen_bond_angstrom": 2.545, "share_of_its_oxygens_on_Si": 0.4, "share_of_its_oxygens_on_Hf": 0.6}}, "Si_O_Si_bridges": 43, "oxygens_on_one_Si": 11, "O_O_bonds": 0}, "structure_from_the_learned_potentials": {"cell_angstrom": [10.5, 10.5, 29.0], "elements": "Si O Si Si Si O O Si O O Si O O O O O Si O Si O O O O Si O Si Si O O O O Si O O O Si Si Si O O O Si Si Si Si O Si O O O O O O Si O O Si O O O O O O O O O Si O O Si O O Hf Hf O O O O Hf O Hf O O O O O O O Hf O O O O Hf Hf O O O Hf Hf O O Hf Hf O O O Hf O O O O O O O Hf Hf O Hf O O O O O O O O Hf O Hf O Hf Hf O O Hf O Hf O Hf O Hf Hf O Sr O Sr O O Sr O Sr O O O O Sr O Nb O Sr Nb O", "tags": "0001010000011000011101010110001101000011101101101010110000110100111010112122212111221112112122221221222122112211222122111122111212112112212211111111111111111111111", "positions_angstrom": [[4.517, 4.554, 6.095], [3.075, 4.313, 6.788], [4.161, 9.939, 6.112], [8.273, 0.421, 14.929], [8.043, 7.101, 6.178], [4.059, 0.767, 10.214], [4.951, 3.144, 5.438], [3.866, 0.668, 8.593], [1.1, 3.578, 8.455], [8.564, 9.489, 8.544], [5.426, 1.963, 6.456], [7.314, 0.806, 16.115], [9.778, 3.51, 12.898], [9.339, 2.092, 8.183], [1.422, 2.11, 6.348], [8.844, 5.83, 5.581], [1.598, 0.598, 6.928], [9.12, 1.766, 14.467], [10.139, 3.06, 14.423], [7.853, 10.031, 11.078], [9.036, 8.365, 6.24], [3.803, 6.431, 11.392], [6.899, 2.22, 7.021], [8.042, 6.744, 11.74], [2.257, 0.732, 8.407], [5.308, 6.647, 10.957], [8.782, 9.085, 10.123], [7.51, 6.721, 7.675], [4.508, 1.939, 7.809], [8.569, 0.456, 6.286], [1.358, 0.173, 14.69], [1.036, 8.726, 11.601], [5.689, 4.797, 7.202], [1.396, 4.817, 11.959], [2.621, 10.382, 5.893], [6.006, 6.187, 7.974], [9.541, 4.578, 6.297], [8.461, 1.982, 6.802], [5.655, 8.234, 11.126], [5.593, 6.062, 9.495], [10.388, 9.148, 10.494], [9.264, 9.726, 7.076], [2.513, 6.046, 12.414], [0.368, 9.431, 14.548], [1.624, 3.633, 6.902], [2.787, 1.387, 12.757], [2.245, 1.512, 14.323], [5.227, 0.574, 5.64], [6.599, 3.413, 13.093], [0.638, 4.596, 6.038], [2.242, 6.682, 13.924], [5.017, 7.252, 7.253], [1.505, 7.213, 11.57], [3.492, 0.322, 11.708], [9.304, 4.631, 7.93], [4.519, 5.859, 5.104], [5.155, 7.275, 5.627], [0.322, 10.137, 7.121], [4.887, 10.451, 12.48], [2.352, 9.696, 11.466], [6.736, 7.377, 5.243], [0.687, 8.271, 15.618], [4.384, 8.617, 5.206], [4.37, 9.854, 7.752], [9.314, 5.776, 11.941], [9.843, 3.646, 10.42], [10.34, 4.541, 11.759], [8.979, 3.137, 5.78], [9.388, 9.791, 15.181], [10.008, 3.449, 8.815], [3.999, 6.015, 16.072], [6.574, 5.942, 11.799], [3.705, 2.89, 22.376], [1.953, 6.641, 19.754], [8.948, 1.479, 21.89], [3.707, 1.518, 23.85], [1.958, 4.008, 22.074], [3.232, 0.404, 18.899], [0.206, 2.893, 22.371], [7.191, 2.362, 20.271], [5.287, 1.429, 19.669], [3.746, 4.846, 13.145], [5.453, 1.479, 21.89], [3.703, 6.777, 23.821], [9.681, 4.034, 15.614], [0.183, 7.82, 20.23], [5.811, 2.506, 18.131], [1.96, 9.264, 22.062], [5.403, 6.32, 19.702], [5.636, 10.112, 18.862], [7.205, 4.338, 23.894], [0.355, 5.418, 19.345], [3.702, 4.335, 23.896], [0.208, 8.148, 22.342], [5.453, 5.486, 23.46], [8.954, 4.005, 22.079], [8.95, 2.722, 18.201], [3.711, 9.574, 23.88], [8.958, 0.223, 23.468], [2.258, 6.935, 15.895], [5.453, 4.006, 22.084], [0.207, 4.338, 23.889], [7.208, 8.144, 22.346], [5.468, 7.379, 15.912], [0.204, 6.778, 23.814], [5.451, 6.733, 21.868], [3.736, 2.614, 20.232], [9.038, 6.543, 19.705], [5.462, 9.262, 22.065], [1.958, 6.737, 21.864], [0.44, 0.421, 19.579], [8.669, 5.197, 17.988], [7.202, 1.52, 23.851], [0.21, 9.575, 23.88], [0.207, 1.519, 23.841], [9.19, 1.43, 19.774], [3.709, 8.145, 22.344], [7.202, 6.778, 23.822], [7.269, 3.927, 18.873], [7.226, 7.846, 20.114], [8.956, 7.734, 18.107], [1.55, 2.904, 18.041], [8.949, 6.734, 21.865], [7.212, 9.575, 23.885], [5.402, 7.637, 18.126], [3.726, 8.01, 20.193], [5.172, 3.496, 15.336], [1.957, 5.486, 23.453], [8.459, 10.396, 18.766], [7.203, 2.892, 22.377], [0.165, 2.818, 20.325], [7.252, 8.912, 18.343], [8.955, 5.486, 23.455], [2.16, 7.81, 18.072], [7.271, 5.289, 20.279], [5.46, 0.224, 23.469], [1.961, 1.481, 21.888], [0.039, 4.186, 17.727], [8.958, 9.263, 22.063], [1.961, 0.224, 23.466], [6.545, 5.888, 14.921], [1.878, 1.794, 19.692], [3.844, 9.042, 18.407], [3.907, 8.781, 16.32], [3.775, 3.852, 17.287], [7.112, 8.429, 16.376], [8.887, 6.805, 15.77], [7.339, 0.137, 13.623], [5.559, 8.439, 14.08], [5.094, 0.258, 15.234], [3.324, 1.666, 15.446], [7.962, 1.905, 11.908], [0.25, 9.028, 13.015], [7.904, 7.854, 12.915], [1.14, 5.519, 16.669], [8.291, 7.529, 10.341], [0.174, 9.312, 17.97], [5.842, 5.082, 18.148], [6.415, 9.16, 12.602], [1.19, 2.743, 14.443], [7.386, 3.158, 16.004], [5.422, 4.573, 13.911], [3.56, 5.478, 19.545]]}, "structure_after_r2SCAN": {"cell_angstrom": [10.5, 10.5, 29.0], "elements": "Si O Si Si Si O O Si O O Si O O O O O Si O Si O O O O Si O Si Si O O O O Si O O O Si Si Si O O O Si Si Si Si O Si O O O O O O Si O O Si O O O O O O O O O Si O O Si O O Hf Hf O O O O Hf O Hf O O O O O O O Hf O O O O Hf Hf O O O Hf Hf O O Hf Hf O O O Hf O O O O O O O Hf Hf O Hf O O O O O O O O Hf O Hf O Hf Hf O O Hf O Hf O Hf O Hf Hf O Sr O Sr O O Sr O Sr O O O O Sr O Nb O Sr Nb O", "tags": "0001010000011000011101010110001101000011101101101010110000110100111010112122212111221112112122221221222122112211222122111122111212112112212211111111111111111111111", "positions_angstrom": [[4.517, 4.554, 6.095], [3.075, 4.313, 6.788], [4.161, 9.939, 6.112], [8.379, 0.227, 14.802], [8.043, 7.101, 6.178], [4.097, 0.748, 10.195], [4.951, 3.144, 5.438], [3.866, 0.668, 8.593], [1.1, 3.578, 8.455], [8.564, 9.489, 8.544], [5.426, 1.963, 6.456], [7.448, 0.566, 16.022], [9.914, 3.322, 12.811], [9.339, 2.092, 8.183], [1.422, 2.11, 6.348], [8.844, 5.83, 5.581], [1.598, 0.598, 6.928], [9.222, 1.583, 14.366], [10.248, 2.865, 14.33], [8.011, 9.884, 11.061], [9.036, 8.365, 6.24], [3.943, 6.46, 11.408], [6.899, 2.22, 7.021], [8.173, 6.649, 11.714], [2.257, 0.732, 8.407], [5.432, 6.606, 10.919], [8.91, 8.964, 10.067], [7.51, 6.721, 7.675], [4.508, 1.939, 7.809], [8.569, 0.456, 6.286], [1.432, -0.058, 14.603], [1.168, 8.561, 11.432], [5.689, 4.797, 7.202], [1.481, 4.672, 11.825], [2.621, 10.382, 5.893], [6.006, 6.187, 7.974], [9.541, 4.578, 6.297], [8.461, 1.982, 6.802], [5.843, 8.178, 10.949], [5.612, 5.954, 9.474], [10.532, 9.035, 10.329], [9.264, 9.726, 7.076], [2.613, 5.895, 12.27], [0.461, 9.196, 14.389], [1.624, 3.633, 6.902], [2.856, 1.203, 12.731], [2.323, 1.282, 14.296], [5.227, 0.574, 5.64], [6.619, 3.267, 12.684], [0.638, 4.596, 6.038], [2.31, 6.514, 13.758], [5.017, 7.252, 7.253], [1.605, 7.041, 11.359], [3.572, 0.189, 11.658], [9.304, 4.631, 7.93], [4.519, 5.859, 5.104], [5.155, 7.275, 5.627], [0.322, 10.137, 7.121], [4.97, 10.3, 12.399], [2.481, 9.534, 11.344], [6.736, 7.377, 5.243], [0.78, 8.013, 15.434], [4.384, 8.617, 5.206], [4.37, 9.854, 7.752], [9.407, 5.66, 12.04], [9.816, 3.613, 10.4], [10.416, 4.435, 11.732], [8.979, 3.137, 5.78], [9.469, 9.564, 14.965], [10.008, 3.449, 8.815], [4.136, 5.733, 15.778], [6.695, 5.884, 11.728], [3.878, 2.623, 22.119], [2.125, 6.369, 19.515], [9.121, 1.212, 21.633], [3.88, 1.251, 23.593], [2.131, 3.741, 21.816], [3.401, 0.14, 18.667], [0.379, 2.626, 22.114], [7.354, 2.096, 20.019], [5.451, 1.172, 19.411], [3.816, 4.65, 12.914], [5.627, 1.212, 21.633], [3.876, 6.511, 23.564], [9.773, 3.876, 15.476], [0.354, 7.576, 19.972], [5.959, 2.27, 17.894], [2.133, 8.998, 21.805], [5.566, 6.072, 19.451], [5.795, 9.873, 18.552], [7.379, 4.072, 23.637], [0.523, 5.166, 19.157], [3.875, 4.069, 23.639], [0.382, 7.881, 22.085], [5.627, 5.219, 23.203], [9.127, 3.738, 21.822], [9.109, 2.471, 17.956], [3.884, 9.307, 23.623], [9.132, -0.044, 23.211], [2.413, 6.713, 15.73], [5.626, 3.739, 21.827], [0.381, 4.071, 23.632], [7.381, 7.878, 22.089], [5.621, 7.104, 15.681], [0.378, 6.511, 23.557], [5.624, 6.466, 21.611], [3.91, 2.358, 19.98], [9.201, 6.31, 19.463], [5.636, 8.996, 21.808], [2.131, 6.471, 21.607], [0.607, 0.184, 19.341], [8.842, 4.951, 17.83], [7.376, 1.253, 23.594], [0.383, 9.309, 23.623], [0.381, 1.252, 23.584], [9.354, 1.176, 19.522], [3.883, 7.878, 22.086], [7.376, 6.511, 23.565], [7.431, 3.695, 18.676], [7.387, 7.6, 19.852], [9.114, 7.48, 17.848], [1.726, 2.655, 17.802], [9.123, 6.467, 21.608], [7.385, 9.308, 23.628], [5.561, 7.384, 17.87], [3.905, 7.742, 19.941], [5.295, 3.114, 15.0], [2.13, 5.219, 23.196], [8.634, 10.122, 18.552], [7.376, 2.625, 22.12], [0.332, 2.577, 20.058], [7.419, 8.665, 18.076], [9.128, 5.219, 23.198], [2.317, 7.55, 17.847], [7.4, 5.041, 20.076], [5.634, -0.043, 23.212], [2.134, 1.215, 21.631], [0.21, 3.933, 17.561], [9.131, 8.996, 21.806], [2.134, -0.043, 23.209], [6.667, 5.57, 14.712], [2.054, 1.54, 19.442], [4.008, 8.781, 18.17], [4.019, 8.482, 16.091], [3.915, 3.586, 17.015], [7.265, 8.152, 16.121], [9.049, 6.537, 15.523], [7.39, 0.048, 13.516], [5.66, 8.219, 13.896], [5.208, 0.076, 15.148], [3.382, 1.404, 15.442], [8.109, 1.772, 11.728], [0.38, 8.833, 12.844], [8.036, 7.768, 12.864], [1.328, 5.266, 16.503], [8.486, 7.389, 10.297], [0.346, 9.042, 17.784], [6.038, 4.847, 17.877], [6.533, 9.055, 12.495], [1.291, 2.531, 14.412], [7.477, 2.961, 15.847], [5.499, 4.325, 13.663], [3.732, 5.22, 19.278]]}, "run_times": ["melt and quench of 2 cells with the learned potential PET-MAD, 64 runs (163 atoms): 3,030 to 8,620 s each on 4 vCPUs (AMD EPYC, Intel Xeon).", "r²SCAN relaxation, 128 runs (163 atoms): 146 to 1,236 s each on 16 vCPUs (AMD EPYC, Intel Xeon).", "HSE06 single point, 4 runs (163 atoms): 432 to 804 s each on 16 vCPUs (AMD EPYC)."]}